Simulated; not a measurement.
{"step": "CH2CH* → CH2C* + H*", "face": "γ-TiAl(110)", "about": "Part of a network of reactions for the thermal atomic layer deposition of TiAl on itself. The slab was cut from the crystal at rev-vdW-DF2's lattice (a = 2.808, c = 4.064 Å), and is 8.4 Å thick, with its lowest 57% of atoms held and Al outermost. Its indices are those of the usual four-atom cell, whose a is √2 times that one. In rev-vdW-DF2 it had the lowest surface energy, by only 1 to 3%, of 8 endings of 5 low-index faces that aren't polar, each in its smallest cell, at chemical potentials midway between those of the film's equilibria with its two neighbouring solids. In rev-vdW-DF2's tests of this slab with Cl, CO and an adatom, a finer k-mesh than the energies' moved an energy of adsorption by up to 0.02 eV (1.3%), a wider cell (where the site was the same) by 0.02 eV (1.4%), and more held layers by 0.09 eV (6.0%), where the percentages are of those energies' mean size. The film is taken to be this form of the crystal, though it may grow in another, or be amorphous. The clean slab has no moment in rev-vdW-DF2, but r²SCAN+rVV10 has a magnetic state that is 5 meV an atom lower, which isn't used.", "method": "Plane-wave PAW DFT in our DFT code. rev-vdW-DF2 made the structures and vibrations, from starts that learned potentials proposed, and r²SCAN+rVV10, optB88-vdW and RPBE are single points on those structures. optB88-vdW is close kin to rev-vdW-DF2, so their agreement shows little, and RPBE has no dispersion, so it binds large fragments too weakly. A star marks what is adsorbed. Each fragment is alone in its cell on a clean face, where a film that grows is crowded and rough. Energies are electronic, with no zero-point energy unless they say so. The slab is Al48Ti36, with its lowest 48 atoms held, in a cell of 1.37 nm² by 25 Å, with a dipole correction. Its k-mesh is 2×2 shifted for structures and 3×3 for energies, which are extrapolated from a Gaussian smearing of 0.2 eV. Each energy had a search for lower electronic states. rev-vdW-DF2's also tested for a magnet, and the other methods have spin only where it found one. Wavenumbers are with the slab held still, so by the reduced mass the stretch of a bond to one of its atoms is too low, by up to about half where that atom is much the lighter. Reactants and products are each at their lowest found, and apart, from runs that aren't among those timed here. Atoms count as bonded within 1.22 times the sum of their covalent radii plus 0.1 Å, and hollows of different stacking aren't told apart.", "search": "The learned potential PET-MAD began 18 scans and 40 guesses with the bonds half made, and refined the lowest, which it also tried at 24 other places. Another learned potential climbed from 32 copies of the lowest tops. DFT tried 1 of the lowest paths, and a lower one may exist. Moves between sites and conformers are taken to be faster than the step. One calculator jumped between all these structures, which is the likely cause of any warning on its trajectory's energy.", "known_errors": ["Against 15 barriers of small molecules on Ru, Rh, Ir and NiAl, derived from measurements (three are those of functionals that match molecular beams, one of them RPBE), the mean absolute error was 0.41 eV (46% of the mean size) in rev-vdW-DF2, 0.50 (55%) in r²SCAN+rVV10, 0.35 (39%) in optB88-vdW and 0.16 (18%) in RPBE. On average rev-vdW-DF2 put the 7 from the gas 0.56 eV (77%) too low, the 5 splittings on the surface 0.29 eV (31%) too low and the 3 recombinations 0.28 eV (22%) too high. In rev-vdW-DF2, 29 differences between them of over 0.2 eV (0.87 on average) were 58% off, and 86% had the right sign. So rev-vdW-DF2 missed our pass mark (0.2 eV and 25%, with differences under 50% off and 85% right in sign). RPBE met it. Trends between faces are barely tested. No measured case had a halogen, a precursor or a large ligand, or was on Mo or a silicide.", "A random 162 steps were searched again on PET-MAD alone, about three times as hard and from another seed. In rev-vdW-DF2 its top was over 0.1 eV lower (about 14% of a typical barrier) in 24, and that much higher in 11. Only 10 of the lower ones were converged saddles that lead to the products, and those were at most 0.5 eV lower.", "As a test of the program alone, VASP made r²SCAN+rVV10 single points on the same structures for 1099 steps of smaller fragments without spin. Its barriers differed from our DFT code's by a mean 0.004 eV (0.6% of their mean size), and by at most 0.03."], "outcome": "The top is a saddle that was converged on DFT's forces, with a negative curvature along its mode. DFT relaxations from its two sides gave the structures before and after it. Those could stop at 0.05 eV/Å, so either may be a shelf and no true minimum.", "top_above_the_reactants_eV": {"rev-vdW-DF2": 0.31, "r²SCAN+rVV10": 0.32, "optB88-vdW": 0.33, "RPBE": 0.35, "range": "0.04 eV, 12% of their mean size (0.02 eV without RPBE)"}, "reaction_energy_eV": {"rev-vdW-DF2": -0.44, "r²SCAN+rVV10": -0.48, "optB88-vdW": -0.46, "RPBE": -0.35, "range": "0.13 eV, 30% of their mean size (0.04 eV without RPBE)", "signs": "agree"}, "rates": {"about": "By transition-state theory, at kT/h over the highest in free energy of the top and the two sides, with no tunnelling, diffusion or count of equivalent paths. Where two fragments meet, a constant is per site, and is to be multiplied by both coverages. The adsorbate's atoms vibrate harmonically on a rigid slab, with imaginary modes and those under 50 cm⁻¹ raised to that, which understates the entropy of what is loosely bound.", "°C": [200, 300, 400], "forward": {"rev-vdW-DF2_zero_point_change_to_the_top_eV": -0.13, "rev-vdW-DF2_prefactor_over_the_top_at_300_°C_per_s": "1.0e+13", "log10_rate_constant_per_s": {"rev-vdW-DF2": [10.9, 11.4, 11.7], "r²SCAN+rVV10": [10.9, 11.3, 11.6], "optB88-vdW": [10.8, 11.2, 11.5], "RPBE": [10.6, 11.1, 11.4], "range": [0.3, 0.3, 0.3], "range_without_RPBE": [0.1, 0.2, 0.2]}}, "backward": {"rev-vdW-DF2_zero_point_change_to_the_top_eV": -0.02, "rev-vdW-DF2_prefactor_over_the_top_at_300_°C_per_s": "3.8e+12", "log10_rate_constant_per_s": {"rev-vdW-DF2": [4.7, 6.1, 7.1], "r²SCAN+rVV10": [4.2, 5.7, 6.8], "optB88-vdW": [4.3, 5.8, 6.8], "RPBE": [5.3, 6.6, 7.5], "range": [1.1, 0.9, 0.7], "range_without_RPBE": [0.5, 0.4, 0.3]}}}, "in_rev-vdW-DF2": {"apart": {"CH2CH*": "C to 2 Al and 2 Ti; H to 1 Ti; C to 1 Al", "CH2C*": "C to 2 Al and 2 Ti; C to 1 Al", "H*": "H to 1 Al and 2 Ti"}, "along_the_path": {"before": {"eV_against_the_top_on_the_structures_mesh": -0.32, "parting_C1–H2_Å": 1.16, "bonded": "C to 2 Al and 2 Ti; H to 1 Ti; C to 1 Al"}, "top": {"eV_against_the_top_on_the_structures_mesh": 0.0, "parting_C1–H2_Å": 1.57, "bonded": "C to 2 Al and 2 Ti; H to 1 Al and 1 Ti; C to 1 Al"}, "after": {"eV_against_the_top_on_the_structures_mesh": -0.79, "parting_C1–H2_Å": 2.85, "bonded": "C to 2 Al and 2 Ti; H to 1 Al and 2 Ti; C to 1 Al"}}, "at_the_top": {"bonds_to_the_slab_Å": {"C1–Ti(s)": [2.15, 2.16], "C1–Al(s)": [2.16, 2.18], "H2–Ti(s)": [1.77], "H2–Al(s)": [2.01], "C3–Al(s)": [2.08]}, "own_bonds_Å": {"C1–C3": 1.48, "C3–H4": 1.1, "C3–H5": 1.1}, "bader_charge_e": -2.31, "bader_charges_e": {"C1": -1.41, "H2": -0.42, "C3": -0.5, "H4": 0.0, "H5": 0.01}, "work_function_eV": {"clean": 4.29, "with_it": 4.23}, "d_band_centre_of_the_bonded_atoms_when_clean_eV": 1.13, "largest_move_of_a_slab_atom_Å": 0.39, "wavenumbers_cm-1": "924i 180 273 342 423 492 602 636 831 1001 1073 1397 1655 2926 3028", "structure_Å": "C1 0.00 0.00 0.39; H2 -0.47 1.49 0.38; C3 -0.64 -0.13 1.72; H4 -0.57 0.72 2.41; H5 -0.54 -1.10 2.22; Ti(s) 0.06 -1.37 -1.27; Ti(s) 0.09 1.35 -1.29; Al(s) 2.14 -0.05 0.07; Al(s) -2.17 -0.13 0.32; Al(s) -1.99 2.75 -0.03"}}, "run_times": ["a search for a fragment's poses with the learned potential PET-MAD (89 atoms): 190 s on 16 vCPUs (AMD EPYC).", "a search for a step's saddles with the learned potential PET-MAD (89 atoms): 616 s on 16 vCPUs (Intel Xeon).", "rev-vdW-DF2 search for a saddle and its ends in our DFT code, with the learned potential PET-MAD choosing the steps (89 atoms): 385 s on 16 vCPUs (AMD EPYC).", "rev-vdW-DF2 relaxation of a slab in our DFT code (84 atoms): 24 s on 16 vCPUs (AMD EPYC).", "rev-vdW-DF2 single point on a slab in our DFT code, with a search for lower electronic states, 3 runs (84 to 89 atoms): 22 to 529 s each on 16 vCPUs (AMD EPYC).", "r²SCAN+rVV10 single point on a slab in our DFT code, with a search for lower electronic states, 2 runs (84 to 89 atoms): 85 to 132 s each on 16 vCPUs (AMD EPYC).", "optB88-vdW single point on a slab in our DFT code, with a search for lower electronic states, 2 runs (84 to 89 atoms): 35 to 51 s each on 16 vCPUs (AMD EPYC).", "RPBE single point on a slab in our DFT code, with a search for lower electronic states, 2 runs (84 to 89 atoms): 26 to 67 s each on 16 vCPUs (AMD EPYC).", "searches for saddles and their ends with a learned potential, and not DFT (89 atoms): 26 s on one shared H100.", "rev-vdW-DF2 force constants of an adsorbate by finite differences in our DFT code (89 atoms): 548 s on 16 vCPUs (AMD EPYC)."]}